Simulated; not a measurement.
{"defect": "a vacancy of O", "place": "1.7 Å from the electrode's outer plane at interface 2", "stack": "amorphous SiO₂ between W(110) electrodes with 1.8 more O per nm²", "series": ["A vacancy of O, in a stack of amorphous SiO₂ between W(110) electrodes with 1.8 more O per nm², by its depth", "A vacancy of O at the interface, for amorphous SiO₂ between electrodes, by the electrode"], "model": "The clean cell has 210 atoms and an area of 114 Å², with sides of 10.4 and 11.0 Å. It repeats the electrode and the oxide with no vacuum, so it's a shorted capacitor with two interfaces, whose outer planes of metal are 19.6 Å apart. The electrode is 5 atomic planes of bcc W(110). It has r²SCAN's lattice. The oxide has 2 O atoms beyond its formula for each interface. The learned potential PET-MAD melted the oxide and cooled it over 19 ps to its bulk's density, with springs that kept the electrode whole, the silica fully bonded and the layers from mixing. r²SCAN took the lowest of 2 such stacks, tried 28 local disturbances on it (none of the last round lowered it by over 0.06 eV), and relaxed its atoms and period. It is one model, and a real interface has many structures. A barrier comes from a straight line through the oxide's inner potentials, extended towards the metal, though in a glass they can bend. ", "method": "Plane-wave PAW DFT, with waves that fade out about a cutoff of 510 eV and end at 561, a shifted 2×2×1 k-mesh and 0.2 eV of Gaussian smearing, extrapolated to none. The meta-GGA r²SCAN relaxed all the atoms. The screened hybrid HSE06, the meta-GGA LAK and the GGA PBEsol are single points on its structures. Each functional's last run had a search for lower electronic states, and a free spin unless a note says otherwise. A hybrid gives the oxide the widest gap of these, and is the least suited to the metal. The learned potential PET-MAD relaxed 11 starts at this site. r²SCAN relaxed 2 of the resulting forms. Before r²SCAN's lowest form was chosen, another learned potential relaxed 64 distortions of the best so far, which gave no new form to try. The lattice is the clean stack's. Every formation energy includes r²SCAN's step to a 4×4×1 mesh, which is +0.01 eV. The oxide's band edges are its bulk's in the same functional, lined up by the potential at its inner atoms. A glass's lie in the tails of its bands. The cell is neutral, so any charge on the defect comes from the electrodes, whose Fermi level sets it. Every value is for this cell's 8.8 × 10¹³ defects per cm², with no correction to a lone defect. Inside the oxide that density favours smaller charges, lowers a positive defect's levels and raises a negative one's. No value has vibrations or temperature.", "known_errors": "Against 10 measured barriers for electrons, in stacks with stoichiometric interfaces, HSE06 was 1.34 eV off on average (42% of their size), mostly too low. That failed our check, as it did no better between like cases than predicting no change. Against 8 measured barriers for electrons, in stacks with oxidised interfaces, HSE06 was 0.80 eV off on average (25% of their size), mostly too low. That failed our check, as it did no better between like cases than predicting no change. A defect's shift of the barrier had the measured sign in 9 of 9 cases in HSE06, as a median over sites, though 7 of those medians were under 0.1 eV. No formation energy or size of a shift was checked. Where this model's barriers differ from a real gate's, a defect inside the oxide can take another charge there, and its energy differs by about its charge times that. In r²SCAN, doubling the cell's area (at one k-point) lowered the formation energies of charged defects inside the oxide by 0.07 to 0.21 eV in HfO₂ (four cases, averaging 3.5% of their mean size) and by 0.4 to 0.5 eV in SiO₂ (three, 23%). It moved two in amorphous Al₂O₃ by −0.1 and +0.7 eV, the second of which had rebuilt the small cell's glass, and two at an interface by up to 0.06 eV. A harder search, from other random starts, agreed within 0.02 eV in 22 of 23 sampled cases, and lowered one O vacancy in a glass by 1.4 eV (23%). Both used only PET-MAD. Further starts from another learned potential lowered 5 of 50 cases by over 0.1 eV, by a median of 0.4 eV (19%) and up to 4.8, and the method says whether this case had those. No search annealed, so a lower form can still be missed, above all in a glass.", "notes": ["In r²SCAN the bonding also changed over 5 Å from the defect (W71–O155), which is particular to this model, and the bands' shifts include that dipole."], "conventions": "A formation energy exchanges atoms with O₂ molecules. Edges and peaks count from the Fermi level, and the near atoms' places from the defect, with z rising through the oxide from interface 1 to 2. The barrier runs from the Fermi level to the oxide's conduction edge. The bands' shift fades towards a far electrode because the two are shorted. The barrier's shift follows that of the bands back to the nearer interface, and a positive one raises the electrode's effective work function. A peak is one in the density of Kohn–Sham states on the oxide's atoms near the defect, between −5 and +2.8 eV, and isn't a charge transition level. An orbital of both spins that lay wholly on those atoms would count as two states. The energy of moving this site's O atom elsewhere is the vacancy's formation energy plus that of the O in its new place, in a separate cell with r²SCAN's structure, so the two don't interact. A negative scavenging energy means that the electrode's interior would take it. An O that is added at the interface often takes another's site and pushes that one along it or into the oxide, so its energy depends on this model's structure.", "the_site_in_the_clean_stack_in_r²SCAN": [{"atom": "O209", "bonds_angstrom": ["Si 1.62", "W 2.14", "W 2.16"], "bader_charge": -1.51}], "formation_energy_eV": {"HSE06": 3.77, "LAK": 4.2, "r²SCAN": 4.1, "PBEsol": 3.74}, "scavenging_energies_eV": {"between the electrode's inner atoms": {"HSE06": 4.64, "LAK": 4.91, "r²SCAN": 4.51, "PBEsol": 3.95}}, "moving_its_O_to_the_nearer_interface_eV": {"HSE06": -0.02, "LAK": 0.14, "r²SCAN": -0.02, "PBEsol": -0.13}, "electron_barrier_of_the_clean_interface_eV": {"HSE06": 2.91, "LAK": 2.33, "r²SCAN": 2.57, "PBEsol": 2.19}, "shift_of_that_barrier_eV": {"HSE06": 0.08, "LAK": 0.09, "r²SCAN": 0.09, "PBEsol": 0.09}, "agreement_of_the_functionals": {"formation_energy": "the same sign in all, with a spread of 0.46 eV, or 12% of its mean size", "shift_of_the_barrier": "the same sign in all, with a spread of 0.01 eV, or 11% of its mean size"}, "relaxed_structure": {"r²SCAN": {"bonds_angstrom": {"Si185": {"O171": 1.65, "O128": 1.67, "O164": 1.7, "W8": 2.61, "W9": 3.08}, "W9": {"W8": 2.67, "W29": 2.7, "W24": 2.71, "W10": 2.72, "W5": 2.74, "W13": 2.81, "Si185": 3.08, "W4": 3.11, "W25": 3.12, "W14": 3.2, "W28": 3.2}, "W8": {"O114": 2.16, "Si185": 2.61, "W4": 2.65, "W9": 2.67, "W28": 2.73, "W23": 2.76, "W24": 3.09, "W13": 3.14, "W27": 3.21, "W11": 3.25}}, "distances_across_the_vacancy_angstrom": {"W9–W8": {"now": 2.67, "clean": 2.73}, "Si185–W8": {"now": 2.61, "clean": 3.33}, "Si185–W9": {"now": 3.08, "clean": 3.56}}, "new_bonds_between_host_atoms_angstrom": {"W4–O164": 2.42, "W8–Si185": 2.61, "W9–Si185": 3.08}, "broken_bonds_angstrom": {"W4–O151": 2.88, "W71–O155": 3.09}, "largest_move_of_a_host_atom_angstrom": {"within 5 Å": 0.87, "beyond": 0.54}, "near_atoms_angstrom": {"Si185": [0.58, 0.66, -0.73], "O171": [-0.76, 0.56, -1.68], "W8": [1.22, -0.29, 1.62], "W9": [-1.36, 0.38, 1.64], "O128": [1.73, -0.09, -1.69], "O164": [0.99, 2.31, -0.78], "O114": [2.39, -1.56, 0.31], "W4": [1.04, 2.36, 1.64], "W13": [-1.09, -2.41, 1.65], "Si180": [2.52, -1.45, -1.34], "Si88": [-1.69, 1.46, -2.65], "Si148": [-2.21, -2.82, -0.62], "W12": [1.5, -3.03, 1.63], "W5": [-1.53, 3.12, 1.63], "O86": [1.89, -2.74, -2.08], "O188": [-1.86, -2.68, -2.23], "O105": [-2.88, 2.07, -1.76], "W24": [-0.13, 1.39, 3.83], "W28": [0.12, -1.33, 3.89], "W14": [-3.79, -1.68, 1.39], "W11": [3.79, 1.69, 1.41], "W10": [-4.01, 1.01, 1.71], "W29": [-2.52, -0.66, 3.85], "W23": [2.54, 0.69, 3.83], "W27": [2.77, -2.03, 3.82], "W25": [-2.77, 2.09, 3.85]}}}, "electrons": {"HSE06": {"oxide_edges_nearest_the_defect_in_the_clean_stack_eV": {"valence": -4.56, "conduction": 2.91}, "those_edges_as_the_layer_of_defects_shifts_them_eV": {"valence": -4.5, "conduction": 2.97}, "peaks_that_it_adds_in_that_gap": [{"eV": -3.87, "state": "filled", "states_on_the_near_atoms": 0.5, "mostly_on": ["Si185", "O164", "O171", "O128"]}], "bader_electrons_gained_by_the_electrode": 0.51, "bader_charges": {"Si185": 2.17, "W9": 0.09, "W8": 0.21}, "their_changes_from_the_clean_stack": {"Si185": -1.16, "W9": -0.26, "W8": -0.25}, "spin_on_the_near_atoms_muB": 0.0, "shift_of_the_oxide's_bands_eV_by_distance_from_that_interface": {"5 Å": 0.06, "8 Å": 0.08, "10 Å": 0.1, "13 Å": 0.08, "16 Å": 0.06}}, "LAK": {"oxide_edges_nearest_the_defect_in_the_clean_stack_eV": {"valence": -3.88, "conduction": 2.33}, "those_edges_as_the_layer_of_defects_shifts_them_eV": {"valence": -3.82, "conduction": 2.4}, "peaks_that_it_adds_in_that_gap": [{"eV": -3.48, "state": "filled", "states_on_the_near_atoms": 0.6, "mostly_on": ["Si185", "O171", "O164", "O128"]}], "bader_electrons_gained_by_the_electrode": 0.46, "bader_charges": {"Si185": 2.14, "W9": 0.11, "W8": 0.24}, "their_changes_from_the_clean_stack": {"Si185": -1.23, "W9": -0.25, "W8": -0.2}, "spin_on_the_near_atoms_muB": 0.0, "shift_of_the_oxide's_bands_eV_by_distance_from_that_interface": {"5 Å": 0.06, "8 Å": 0.08, "10 Å": 0.1, "13 Å": 0.08, "16 Å": 0.05}}, "r²SCAN": {"oxide_edges_nearest_the_defect_in_the_clean_stack_eV": {"valence": -3.79, "conduction": 2.57}, "those_edges_as_the_layer_of_defects_shifts_them_eV": {"valence": -3.73, "conduction": 2.63}, "peaks_that_it_adds_in_that_gap": [{"eV": -3.39, "state": "filled", "states_on_the_near_atoms": 0.6, "mostly_on": ["Si185", "O171", "O164", "O128"]}], "bader_electrons_gained_by_the_electrode": 0.5, "bader_charges": {"Si185": 2.17, "W9": 0.09, "W8": 0.22}, "their_changes_from_the_clean_stack": {"Si185": -1.18, "W9": -0.26, "W8": -0.23}, "spin_on_the_near_atoms_muB": 0.0, "shift_of_the_oxide's_bands_eV_by_distance_from_that_interface": {"5 Å": 0.06, "8 Å": 0.08, "10 Å": 0.1, "13 Å": 0.08, "16 Å": 0.05}}, "PBEsol": {"oxide_edges_nearest_the_defect_in_the_clean_stack_eV": {"valence": -3.44, "conduction": 2.19}, "those_edges_as_the_layer_of_defects_shifts_them_eV": {"valence": -3.38, "conduction": 2.25}, "peaks_that_it_adds_in_that_gap": [{"eV": -3.2, "state": "filled", "states_on_the_near_atoms": 0.6, "mostly_on": ["Si185", "O171", "O128", "O164"]}], "bader_electrons_gained_by_the_electrode": 0.51, "bader_charges": {"Si185": 2.15, "W9": 0.08, "W8": 0.19}, "their_changes_from_the_clean_stack": {"Si185": -1.11, "W9": -0.26, "W8": -0.25}, "spin_on_the_near_atoms_muB": 0.0, "shift_of_the_oxide's_bands_eV_by_distance_from_that_interface": {"5 Å": 0.06, "8 Å": 0.08, "10 Å": 0.1, "13 Å": 0.07, "16 Å": 0.04}}}, "run_times": ["search of the defect's forms with the learned potential PET-MAD, 3 runs (209 to 211 atoms): 167 to 219 s each on 16 vCPUs (Intel Xeon).", "relaxation with r²SCAN, 22 runs (209 to 211 atoms): 64 to 659 s each on 16 vCPUs (AMD EPYC, Intel Xeon).", "single point with r²SCAN, 8 runs (209 to 211 atoms): 150 to 846 s each on 32 vCPUs (AMD EPYC, Intel Xeon).", "relaxations with a learned potential, and not DFT, 3 runs (209 to 211 atoms): 10 to 12 s each on one shared H100.", "single point with HSE06, 4 runs (209 to 211 atoms): 113 to 147 s each on one H200.", "single point with LAK, 4 runs (209 to 211 atoms): 396 to 673 s each on 32 vCPUs (AMD EPYC).", "single point with PBEsol, 4 runs (209 to 211 atoms): 182 to 268 s each on 32 vCPUs (AMD EPYC).", "survey of an interstitial's places with the learned potential PET-MAD, 2 runs (211 atoms): 128 to 129 s each on 16 vCPUs (Intel Xeon)."]}